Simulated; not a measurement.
{"material": "Ni(001) on Mo₂N(001) (anti-anatase structure)", "family": "metal films on ceramics with which they would react", "design": {"metal": "Ni(001)", "substrate": "Mo2N(001)"}, "interface": "Ni(001) on Mo₂N(001) (anti-anatase structure)", "metal_structure": "fcc", "model": "A clean film on a clean face, at 0 K. It is strained to a common cell with at least six of its atoms to a layer, and never to a smaller one or a multiple of that, even where the two lattices match, so it usually meets the face at many different sites. The work of adhesion is the work to part them, or twice the metal's surface energy if that is less. The contact angle follows from it by the Young–Dupré equation.", "method": "r²SCAN+rVV10 with PAW at 450 eV, in the DFT code. The learned potential PET-MAD searched for the face's reconstruction and the film's placing, and DFT relaxed the lowest that it found, with the ceramic's lower half held and the film's outer layers rigid. There is no dipole correction. Each material's crystal and surface energy, and an insulator's band edges, were calculated once beforehand, and aren't among this design's timed runs.", "check_against_measurements": {"summary": "This method failed its check. On 45 pairs that would react, changes in the work of adhesion were 1.3 J/m² from those of liquid drops, mostly read at second hand, where 0.45 was allowed and predicting none gives 0.94. Under half of the large changes had the right sign. The drops' works were divided by 0.78, for temperature. A real drop lies on the products of its reaction, while this film lies on the unreacted crystal. The angle was not scored, and the height and any barrier are unchecked.", "properties": {}}, "known_limit": "The work to part is the strained film's, while the metal's surface energy is the unstrained one. The contact angle, the cap on the work of adhesion and any interface energy therefore mix the two, and may be biased where the strain changes the film's area by over 5%, as it does in this cell. The size of that bias wasn't calculated.", "warnings": ["The pair was screened for reactions by a potential with no spin, which can miss this metal's."], "work_of_adhesion_J_per_m2": 3.93, "work_to_part_J_per_m2": 3.93, "work_to_part_before_sides_relax_J_per_m2": 4.4, "work_to_part_by_PET_MAD_J_per_m2": 3.56, "given_back_as_sides_relax_J_per_m2": {"film": 0.18, "ceramic": 0.28}, "contact_angle_degrees": 70, "metal_surface_energy_J_per_m2": 2.91, "ceramic_surface_energy_mean_of_both_faces_J_per_m2": 2.3, "first_layer_above_highest_ceramic_atom_angstrom": 2.02, "first_layer_to_nearest_ceramic_atom": {"Ni–Mo": {"least_angstrom": 2.4, "mean_angstrom": 2.51, "film_atoms": 13, "film_atoms_near_the_least": 12, "near_means_within_angstrom": 0.35}, "Ni–N": {"least_angstrom": 2.04, "mean_angstrom": 2.67, "film_atoms": 13, "film_atoms_near_the_least": 4, "near_means_within_angstrom": 0.35}}, "in_the_top_angstrom_of_a_cell_of_the_bare_face": "1 N and 2 Mo", "area_angstrom2": 72.2, "film_principal_strains": [-0.0387, -0.0387], "angle_as_laid_between_film_shortest_in_plane_bond_and_face_shortest_repeat_degrees": 33.7, "k_mesh": [3, 3, 1], "crystals": ["Mo₂N is indexed in I41/amd, with a = 4.248 Å, c = 7.903 Å, as DFT relaxed it. It started from the Crystallography Open Database's entry 1541975, which PET-MAD relaxed first."], "structure_relaxed_by_PET_MAD": {"cell_angstrom": [[8.495, 0.0, 0.0], [0.0, 8.495, 0.0], [0.0, 0.0, 28.665]], "elements": ["Mo", "Mo", "Mo", "Mo", "N", "N", "N", "N", "Mo", "Mo", "Mo", "Mo", "Mo", "Mo", "Mo", "Mo", "N", "N", "N", "N", "Mo", "Mo", "Mo", "Mo", "Mo", "Mo", "Mo", "Mo", "N", "N", "N", "N", "Mo", "Mo", "Mo", "Mo", "Mo", "Mo", "Mo", "Mo", "N", "N", "N", "N", "Mo", "Mo", "Mo", "Mo", "Mo", "Mo", "Mo", "Mo", "N", "N", "N", "N", "Mo", "Mo", "Mo", "Mo", "Mo", "Mo", "Mo", "Mo", "N", "N", "N", "N", "Mo", "Mo", "Mo", "Mo", "Ni", "Ni", "Ni", "Ni", "Ni", "Ni", "Ni", "Ni", "Ni", "Ni", "Ni", "Ni", "Ni", "Ni", "Ni", "Ni", "Ni", "Ni", "Ni", "Ni", "Ni", "Ni", "Ni", "Ni", "Ni", "Ni", "Ni", "Ni", "Ni", "Ni", "Ni", "Ni", "Ni", "Ni", "Ni", "Ni", "Ni", "Ni", "Ni", "Ni", "Ni", "Ni", "Ni", "Ni", "Ni", "Ni", "Ni", "Ni", "Ni", "Ni", "Ni", "Ni"], "positions_angstrom": [[0.012, 0.001, 5.77], [0.012, 4.249, 5.77], [4.26, 0.001, 5.77], [4.26, 4.249, 5.77], [8.495, 2.123, 5.5], [8.495, 6.371, 5.5], [4.247, 2.123, 5.5], [4.247, 6.371, 5.5], [2.124, 2.125, 5.861], [2.124, 6.373, 5.861], [6.371, 2.125, 5.861], [6.371, 6.373, 5.861], [2.127, 8.494, 7.546], [2.127, 4.246, 7.546], [6.375, 8.494, 7.546], [6.375, 4.246, 7.546], [8.495, 8.495, 7.765], [8.495, 4.247, 7.765], [4.247, 8.495, 7.765], [4.247, 4.247, 7.765], [8.489, 2.124, 7.66], [8.489, 6.371, 7.66], [4.241, 2.124, 7.66], [4.241, 6.371, 7.66], [2.124, 2.124, 9.612], [2.124, 6.372, 9.612], [6.372, 2.124, 9.612], [6.372, 6.372, 9.612], [2.124, 0.0, 9.722], [2.124, 4.248, 9.722], [6.372, 0.0, 9.722], [6.372, 4.248, 9.722], [0.0, 0.0, 9.832], [0.0, 4.248, 9.832], [4.248, 0.0, 9.832], [4.248, 4.248, 9.832], [-0.002, 2.116, 11.486], [-0.002, 6.366, 11.5], [4.251, 2.128, 11.487], [4.251, 6.373, 11.5], [2.118, 2.146, 11.693], [2.118, 6.394, 11.696], [6.366, 2.146, 11.712], [6.366, 6.394, 11.701], [2.127, 0.02, 11.792], [2.123, 4.27, 11.789], [6.374, 0.026, 11.796], [6.373, 4.264, 11.796], [8.46, 0.023, 13.696], [8.52, 4.245, 13.702], [4.217, 0.043, 13.698], [4.28, 4.264, 13.698], [-0.009, 2.142, 13.541], [-0.003, 6.39, 13.569], [4.256, 2.143, 13.542], [4.251, 6.391, 13.569], [2.125, 2.152, 13.822], [2.126, 6.4, 13.808], [6.373, 2.153, 13.869], [6.374, 6.398, 13.836], [2.04, 8.509, 15.648], [2.21, 4.282, 15.644], [6.322, 8.471, 15.621], [6.422, 4.324, 15.623], [-0.09, -0.055, 15.807], [0.077, 4.187, 15.82], [4.162, 0.126, 15.816], [4.33, 4.37, 15.808], [8.582, 2.075, 15.652], [8.553, 6.284, 15.647], [4.172, 2.238, 15.654], [4.2, 6.523, 15.646], [7.971, 2.428, 17.966], [2.748, 3.099, 17.796], [0.721, 4.42, 17.686], [6.106, 3.765, 17.949], [4.115, 5.008, 17.684], [2.125, 6.405, 17.495], [0.139, 7.808, 17.681], [7.304, 5.788, 17.792], [5.44, 7.031, 17.797], [3.526, 8.394, 17.691], [1.505, 1.226, 17.789], [6.64, 9.052, 17.944], [4.776, 1.892, 17.967], [-0.115, 0.824, 19.646], [3.096, 1.491, 19.626], [1.154, 2.833, 19.625], [6.374, 2.162, 19.717], [4.366, 3.501, 19.647], [2.41, 4.802, 19.521], [0.515, 6.124, 19.516], [7.709, 4.172, 19.647], [5.7, 5.44, 19.625], [3.736, 6.695, 19.52], [1.839, 8.018, 19.519], [7.048, 7.381, 19.624], [5.039, 8.648, 19.647], [8.008, 2.488, 21.431], [2.78, 3.142, 21.431], [0.819, 4.449, 21.431], [6.047, 3.795, 21.431], [4.087, 5.102, 21.431], [2.126, 6.409, 21.431], [0.166, 7.716, 21.431], [7.354, 5.756, 21.431], [5.394, 7.063, 21.431], [3.433, 8.37, 21.431], [1.473, 1.181, 21.431], [6.701, 9.023, 21.431], [4.74, 1.835, 21.431], [-0.161, 0.854, 23.164], [3.106, 1.508, 23.164], [1.146, 2.815, 23.164], [6.374, 2.162, 23.164], [4.414, 3.468, 23.164], [2.453, 4.776, 23.164], [0.492, 6.082, 23.164], [7.681, 4.122, 23.164], [5.72, 5.429, 23.164], [3.76, 6.736, 23.164], [1.8, 8.043, 23.164], [7.028, 7.389, 23.164], [5.067, 8.696, 23.164]]}, "structure_relaxed_by_DFT": {"cell_angstrom": [[8.495, 0.0, 0.0], [0.0, 8.495, 0.0], [0.0, 0.0, 28.665]], "elements": ["Mo", "Mo", "Mo", "Mo", "N", "N", "N", "N", "Mo", "Mo", "Mo", "Mo", "Mo", "Mo", "Mo", "Mo", "N", "N", "N", "N", "Mo", "Mo", "Mo", "Mo", "Mo", "Mo", "Mo", "Mo", "N", "N", "N", "N", "Mo", "Mo", "Mo", "Mo", "Mo", "Mo", "Mo", "Mo", "N", "N", "N", "N", "Mo", "Mo", "Mo", "Mo", "Mo", "Mo", "Mo", "Mo", "N", "N", "N", "N", "Mo", "Mo", "Mo", "Mo", "Mo", "Mo", "Mo", "Mo", "N", "N", "N", "N", "Mo", "Mo", "Mo", "Mo", "Ni", "Ni", "Ni", "Ni", "Ni", "Ni", "Ni", "Ni", "Ni", "Ni", "Ni", "Ni", "Ni", "Ni", "Ni", "Ni", "Ni", "Ni", "Ni", "Ni", "Ni", "Ni", "Ni", "Ni", "Ni", "Ni", "Ni", "Ni", "Ni", "Ni", "Ni", "Ni", "Ni", "Ni", "Ni", "Ni", "Ni", "Ni", "Ni", "Ni", "Ni", "Ni", "Ni", "Ni", "Ni", "Ni", "Ni", "Ni", "Ni", "Ni", "Ni", "Ni"], "positions_angstrom": [[0.012, 0.001, 5.77], [0.012, 4.249, 5.77], [4.26, 0.001, 5.77], [4.26, 4.249, 5.77], [8.495, 2.123, 5.5], [8.495, 6.371, 5.5], [4.247, 2.123, 5.5], [4.247, 6.371, 5.5], [2.124, 2.125, 5.861], [2.124, 6.373, 5.861], [6.371, 2.125, 5.861], [6.371, 6.373, 5.861], [2.127, 8.494, 7.546], [2.127, 4.246, 7.546], [6.375, 8.494, 7.546], [6.375, 4.246, 7.546], [8.495, 8.495, 7.765], [8.495, 4.247, 7.765], [4.247, 8.495, 7.765], [4.247, 4.247, 7.765], [8.489, 2.124, 7.66], [8.489, 6.371, 7.66], [4.241, 2.124, 7.66], [4.241, 6.371, 7.66], [2.124, 2.124, 9.612], [2.124, 6.372, 9.612], [6.372, 2.124, 9.612], [6.372, 6.372, 9.612], [2.124, 0.0, 9.722], [2.124, 4.248, 9.722], [6.372, 0.0, 9.722], [6.372, 4.248, 9.722], [0.0, 0.0, 9.832], [0.0, 4.248, 9.832], [4.248, 0.0, 9.832], [4.248, 4.248, 9.832], [-0.003, 2.112, 11.479], [-0.003, 6.381, 11.509], [4.249, 2.136, 11.479], [4.249, 6.362, 11.51], [2.124, 2.126, 11.714], [2.123, 6.374, 11.699], [6.371, 2.126, 11.735], [6.371, 6.374, 11.719], [2.107, 0.008, 11.797], [2.131, 4.246, 11.796], [6.376, 0.008, 11.797], [6.358, 4.245, 11.8], [8.47, 0.01, 13.617], [8.515, 4.218, 13.651], [4.227, 0.037, 13.65], [4.274, 4.244, 13.62], [-0.012, 2.128, 13.544], [-0.011, 6.373, 13.588], [4.254, 2.127, 13.544], [4.253, 6.377, 13.588], [2.121, 2.13, 13.837], [2.122, 6.381, 13.801], [6.368, 2.133, 13.883], [6.369, 6.377, 13.85], [2.039, 8.458, 15.598], [2.205, 4.296, 15.597], [6.342, 8.454, 15.611], [6.397, 4.3, 15.61], [-0.064, -0.064, 15.732], [0.066, 4.179, 15.765], [4.18, 0.088, 15.763], [4.309, 4.33, 15.735], [8.546, 2.091, 15.669], [8.563, 6.264, 15.669], [4.187, 2.174, 15.67], [4.175, 6.5, 15.668], [7.981, 2.436, 17.974], [2.756, 3.08, 17.783], [0.746, 4.411, 17.674], [6.09, 3.735, 17.945], [4.122, 5.006, 17.658], [2.126, 6.392, 17.5], [0.13, 7.777, 17.653], [7.294, 5.75, 17.803], [5.45, 7.037, 17.802], [3.504, 8.378, 17.673], [1.494, 1.212, 17.776], [6.656, 9.054, 17.938], [4.766, 1.859, 17.975], [-0.126, 0.816, 19.632], [3.094, 1.474, 19.611], [1.156, 2.817, 19.611], [6.374, 2.146, 19.704], [4.376, 3.476, 19.635], [2.432, 4.783, 19.513], [0.51, 6.089, 19.514], [7.699, 4.144, 19.638], [5.699, 5.42, 19.61], [3.74, 6.7, 19.514], [1.817, 8.006, 19.511], [7.046, 7.37, 19.608], [5.048, 8.645, 19.637], [8.007, 2.474, 21.419], [2.779, 3.127, 21.419], [0.818, 4.434, 21.419], [6.046, 3.78, 21.419], [4.086, 5.088, 21.419], [2.125, 6.394, 21.419], [0.165, 7.702, 21.419], [7.353, 5.741, 21.419], [5.393, 7.048, 21.419], [3.432, 8.355, 21.419], [1.472, 1.166, 21.419], [6.7, 9.008, 21.419], [4.739, 1.82, 21.419], [-0.162, 0.84, 23.152], [3.106, 1.493, 23.152], [1.145, 2.8, 23.152], [6.373, 2.147, 23.152], [4.412, 3.454, 23.152], [2.452, 4.761, 23.152], [0.492, 6.068, 23.152], [7.68, 4.107, 23.152], [5.72, 5.414, 23.152], [3.759, 6.721, 23.152], [1.798, 8.028, 23.152], [7.026, 7.375, 23.152], [5.066, 8.682, 23.152]]}, "notes_on_the_results": {"warnings": ["By PET-MAD's energies of known phases, these two would react, by 0.10 eV an atom. This is their contact before any new phase has grown."]}, "run_times": ["search of a film's placings with PET-MAD (124 atoms): 103 s on 16 vCPUs (AMD EPYC).", "r²SCAN+rVV10 relaxation of a slab (124 atoms): 803 s on 60 vCPUs (AMD EPYC).", "r²SCAN+rVV10 relaxation of a slab, 4 runs (52 to 72 atoms): 104 to 1,430 s each on 16 vCPUs (AMD EPYC, Intel Xeon)."]}